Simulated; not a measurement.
{"formula": "Ca2Mg5Si8O22(OH)2", "space_group": "C2/m", "property": "relaxed structure and ground state", "method": {"name": "HSEsol", "program": "dft", "in_general": "The crystal is relaxed with density functional theory in a plane-wave PAW code, using HSEsol, a hybrid of PBEsol with a quarter of exact exchange at short range, with spin. DFT starts from a learned potential's guess (PET-MAD or PET-OMat) where that lies near the starting structure, and from the starting structure too where the guess goes far. A few collinear magnetic orders are tried wherever a moment survives, and the relaxation keeps the starting symmetry unless such an order lowers it. All this is at 0 K, for perfectly ordered crystals, without zero-point energy, spin–orbit coupling, a Hubbard U or long-range dispersion forces. Here r²SCAN relaxes each crystal first and searches its magnetic orders. HSEsol then relaxes it again on a coarser k-mesh, and its energy is corrected to the usual mesh by the change that r²SCAN shows between the two. In HSE06, where we tested it, that leaves an error of about 2 meV per atom in an insulator, and up to 20 in a metal. Where both functionals give a crystal no moments and a gap of over 0.15 eV, and r²SCAN shows that the coarser mesh displaces its structure, that is corrected in the same way.", "caveats": ["HSEsol keeps HSE06's screening length, which HSE06's authors chose partly by its agreement with 13 solids' measured band gaps, and this crystal may have been among them."]}, "structure": {"cell": {"a": 9.807, "b": 17.927, "c": 5.252, "beta": 104.64}, "sites": [["Ca", "4g", 0, 0.2776, 0], ["Mg", "2c", 0, 0, 0.5], ["Mg", "4g", 0, 0.0877, 0], ["Mg", "4h", 0, 0.1763, 0.5], ["H", "4i", 0.2109, 0, 0.2662], ["Si", "8j", 0.2123, 0.3282, 0.6967], ["Si", "8j", 0.2208, 0.4156, 0.2044], ["O", "4i", 0.1099, 0, 0.2154], ["O", "4i", 0.336, 0, 0.7893], ["O", "8j", 0.1109, 0.0862, 0.7171], ["O", "8j", 0.1181, 0.1718, 0.2235], ["O", "8j", 0.1344, 0.2514, 0.7092], ["O", "8j", 0.1544, 0.365, 0.4009], ["O", "8j", 0.1569, 0.3813, 0.9114]], "relaxed_in": "HSEsol", "starting_structure": "a measured one from the Crystallography Open Database", "before_relaxation": {"space_group": "C2/m", "cell": {"a": 9.836, "b": 18.045, "c": 5.275, "beta": 104.75}, "sites": [["Ca", "4g", 0, 0.278, 0], ["Mg", "2c", 0, 0, 0.5], ["Mg", "4g", 0, 0.0878, 0], ["Mg", "4h", 0, 0.1765, 0.5], ["H", "4i", 0.196, 0, 0.264], ["Si", "8j", 0.2116, 0.3289, 0.6953], ["Si", "8j", 0.2194, 0.4161, 0.2028], ["O", "4i", 0.1085, 0, 0.2155], ["O", "4i", 0.3377, 0, 0.7928], ["O", "8j", 0.1119, 0.0857, 0.718], ["O", "8j", 0.1187, 0.1709, 0.2244], ["O", "8j", 0.1351, 0.2519, 0.7069], ["O", "8j", 0.1534, 0.3656, 0.3995], ["O", "8j", 0.156, 0.3812, 0.9109]]}}, "values": {"volume_Å3_per_atom": 10.89, "density_g_per_cm3": 3.02, "formation_energy_eV_per_atom": -2.948, "band_gap_eV": 6.88, "least_direct_gap_eV": 6.88, "magnetic_order": "none"}, "measured": ["Measured at an unlisted temperature: a = 9.836 Å, b = 18.045 Å, c = 5.275 Å and β = 104.75° (Merli et al., American Mineralogist 85, 532, 2000; COD 9002334). The relaxed volume is 1.3% smaller. In the measured cell, the relaxed fractional coordinates put every atom but H within 0.03 Å of its measured place, and every H within 0.15 Å. A measured place of H is often rough, above all where it was found with X-rays, which hardly see H and put it too near the atom that it is bonded to."], "notes_on_the_results": {"notes": ["Relaxed Ca₂Mg₅Si₈O₂₂(OH)₂: space group C2/m, 41 atoms in the primitive cell, 10.89 Å³ per atom, 3.02 g/cm³", "Neighbours: Ca has 8 O at 2.30 to 2.75 Å. Mg1, Mg2 and Mg3 have 6 O at 2.01 to 2.11 Å [MgO₆ octahedron, angles 80 to 97°]. H has 1 O at 0.96 Å, and faces 1 O at 2.71 Å (O–H···O 117°). Si1 and Si2 have 4 O at 1.58 to 1.67 Å [SiO₄ tetrahedron, angles 103 to 118°]. O1 has 1 H at 0.96 Å and 3 Mg (1 at 2.05 and 2 at 2.07 Å). O2 has 2 Si at 1.62 Å (139° apart). O3 has 1 Si at 1.60 Å and 3 Mg (1 at 2.05, 1 at 2.06 and 1 at 2.11 Å). O4 has 1 Si at 1.61 Å, 2 Mg at 2.07 and 2.08 Å and 1 Ca at 2.37 Å. O5 has 1 Si at 1.58 Å, 1 Mg at 2.01 Å and 1 Ca at 2.30 Å. O6 and O7 have 2 Si at 1.63 to 1.67 Å (136 to 138° apart) and 1 Ca at 2.53 to 2.75 Å. The shortest Si–Si distance is 3.03 Å, Mg–Mg 3.06 Å, Ca–Si 3.06 Å, Mg–Si 3.17 Å and Ca–Mg 3.19 Å.", "Formation energy: −2.948 eV per atom, from fcc Ca (space group Fm-3m), hcp Mg (space group P6_3/mmc), H₂ molecules, Si (space group Fd-3m) and O₂ molecules.", "Magnetism: no moments.", "r²SCAN had relaxed the crystal to 11.06 Å³ per atom.", "Band gap (HSEsol): 6.88 eV, direct, at Γ. The valence bands are as high at the zone-boundary point k = (0, 1, 0), to within 0.01 eV. On this structure r²SCAN's gap is 5.89 eV, and direct. Here k is in the reciprocal axes of the conventional cell."]}, "run_times": {"this_calculation": ["The learned potential PET-MAD, first guess at the structure, which DFT may not use (41 atoms): 13 s on 4 vCPUs (AMD EPYC).", "r²SCAN single point, 3 runs (41 atoms): from 13 s (24 k-points, spin-polarised) to 18 s (105 k-points) on 16 vCPUs (Intel Xeon), summing to 49 s.", "r²SCAN single point (41 atoms, 9 k-points): 14 s on 4 vCPUs (Intel Xeon).", "r²SCAN relaxation (41 atoms, 24 k-points, 5 steps): 13 s on 16 vCPUs (Intel Xeon).", "HSEsol relaxation (41 atoms, 9 k-points, 6 steps): 5.6 min on 16 vCPUs (Intel Xeon).", "r²SCAN single point with band energies, 2 runs (41 atoms, 24 k-points): 11 s (bands at 14 k-points) and 26 s (bands at 81 k-points) on 16 vCPUs (Intel Xeon).", "HSEsol single point (41 atoms, 16 k-points): 1.7 min on 16 vCPUs (Intel Xeon).", "Together these used 2.4 vCPU-hours."]}}